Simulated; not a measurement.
{"formula": "SrCu(SeO3)2", "space_group": "C2/c", "property": "magnetic ground state among collinear orders", "method": {"name": "r²SCAN", "program": "dft", "known_error": "On insulators without a U in our tests, it told rightly whether a magnet has a net moment or is an antiferromagnet in 124 of 135, missed measured ordered moments by 0.4 μB on average, and gave an order to 9 of 22 that really have none."}, "notes": ["The moments are spins alone, and a site's is that within a sphere whose radius is about 0.4 of its atom's shortest bond.", "A label such as O1 counts that element's sites, in the structure's order."], "caution": "Some of these results are doubtful; see the notes after them.", "structure": {"cell": {"a": 8.009, "b": 5.135, "c": 14.913, "beta": 90.35}, "sites": [["Sr", "4e", 0, 0.0544, 0.25], ["Cu", "4a", 0, 0, 0], ["Se", "8f", 0.1461, 0.4969, 0.4071], ["O", "8f", 0.0249, 0.293, 0.0823], ["O", "8f", 0.0495, 0.2058, 0.8957], ["O", "8f", 0.1973, 0.4382, 0.3007]], "relaxed_in": "r²SCAN", "starting_structure": "a measured one from the Crystallography Open Database"}, "values": {"magnetic_order": "antiferromagnetic", "kind_of_order_is_decided_in_this_method": true, "net_moment_μB_per_formula_unit": 0.0, "site_moments_μB": {"Cu": [0.66, -0.66], "O1": [0.07, -0.07], "O2": [0.06, -0.06]}, "list_of_orders": [{"order": "spins opposed in half of the Cu–Cu pairs at 4.76 Å and half at 7.46 Å", "energy_meV_per_magnetic_atom": -6.3}, {"order": "the ground state's order (spins opposed in half of the Cu–Cu pairs at 4.76 Å and all at 7.46 Å)", "energy_meV_per_magnetic_atom": -6.2}, {"order": "spins opposed in half of the Cu–Cu pairs at 4.76 Å and none at 7.46 Å", "energy_meV_per_magnetic_atom": -6.2}, {"order": "spins opposed in all of the Cu–Cu pairs at 4.76 Å and all at 7.46 Å", "energy_meV_per_magnetic_atom": -0.3}, {"order": "parallel spins", "energy_meV_per_magnetic_atom": 0}]}, "ground_state": {"method": "r²SCAN", "program": "dft", "energy_above_hull_meV_per_atom": 0}, "notes_on_the_results": {"notes": ["By their coarse meshes of k-points, the list's energies can be several meV off.", "Spins are opposed in half of the Cu–Cu pairs at 4.76 Å and in all at 5.14 Å.", "No state is clearly lower than this one, of those found from 11 collinear starts. The list's distances and energies, per Cu, are from rougher runs with fewer k-points, on the structure relaxed from parallel spins. With the full k-points, and relaxed only where that promised a gain, this state lies 6.2 meV per Cu below parallel spins. The list leaves out further states, from −0.3 up.", "Without a U, the gap in r²SCAN of a compound with moments on an open d shell can be several times too narrow."]}}